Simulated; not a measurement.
{"formula": "SiC", "space_group": "P6_3mc", "property": "point defect", "of": {"defect": "interstitial Si"}, "method": {"name": "r²SCAN supercell at one k-point, searched from several starting structures in PBEsol, corrected for its size, and set against HSE06's band edges, with the energies of the states that are stable or nearly so from a larger supercell of 304 atoms", "program": "VASP 6.6.1, with our DFT code for the band edges and the permittivity, and pydefect 0.10.1 for the correction", "known_error": "This sort of defect wasn't checked systematically, but donors' levels deeper than 0.1 eV were 0.4 eV from measured ones on average, and anion vacancies' 0.6 eV; formation energies were 0.5 eV off for Schottky and Frenkel pairs, nearly all in halides, and a like calculation of neutral oxygen vacancies was 0.8 eV off; those tests had no larger supercell."}, "notes": ["Charges from +4 to 0 were calculated, in a supercell of 144 atoms whose images lie 9.2 Å apart. There, at one mean-value k-point, away from Γ, VASP relaxed 58 defect structures with PBEsol, and then, with r²SCAN, the best at each charge that the defect held. A relaxation stops, often at its first step in the second functional, once it is predicted to gain under 4 meV more in the first or 8 meV in the second, and that gain is counted. One that runs out of steps may have up to 50 meV left. The size correction (after Kumagai and Oba) uses a static permittivity of 9.8 to 10.1 by axis.", "The remaining notes are on the crystal's structure and ground state.", "The gap in r²SCAN is typically 20 to 30% too narrow, by our tests."], "caution": "Some of these results are doubtful; see the notes after them.", "structure": {"cell": {"a": 3.079, "c": 20.137}, "sites": [["Si", "2a", 0, 0, 0], ["Si", "2b", "1/3", "2/3", 0.1249], ["Si", "2b", "1/3", "2/3", 0.3751], ["Si", "2b", "1/3", "2/3", 0.75], ["C", "2a", 0, 0, 0.0938], ["C", "2b", "1/3", "2/3", 0.2186], ["C", "2b", "1/3", "2/3", 0.4688], ["C", "2b", "1/3", "2/3", 0.844]], "relaxed_in": "r²SCAN", "starting_structure": "a measured one from the Crystallography Open Database"}, "values": {"host_band_gap_eV": 2.66, "stable_charges": null, "transition_levels": [{"charges": "+4/+2", "above_valence_band_eV": null, "below_conduction_band_eV": null}, {"charges": "+2/0", "above_valence_band_eV": null, "below_conduction_band_eV": null}], "formation_energy_with_fermi_level_at_valence_band_top_eV": {"+4": 2.27, "+2": 4.83, "0": 9.68}, "formation_energy_with_fermi_level_in_mid_gap_eV": null, "growth_for_these_energies": {"favours_the_defect": "most", "chemical_potentials_from_elements_at_0_K_eV": {"Si": 0.0}, "in_equilibrium_with": ["elemental Si"]}, "opposite_growth": {"chemical_potentials_from_elements_at_0_K_eV": {"Si": -0.6}, "in_equilibrium_with": ["elemental C"], "adds_to_formation_energy_eV": 0.6}}, "ground_state": {"method": "r²SCAN", "program": "our DFT code", "energy_above_hull_meV_per_atom": 0, "magnetic_order": "none"}, "notes_on_the_results": {"notes": ["Aligned by the mean electrostatic potential, HSE06's valence-band top lies 0.49 eV below r²SCAN's, and its conduction-band bottom 0.02 eV above r²SCAN's, whose gap is 2.14 eV with the supercell's settings. Unless it is said below, a deep level stays put while those edges move, so its depth changes by that edge's shift.", "With r²SCAN, VASP also relaxed the states that are stable or nearly so in a larger supercell, of 304 atoms whose images lie 13.4 Å apart, and corrected them likewise. That changed their energies by −0.08 eV at +4, −0.09 eV at +2 and +0.08 eV at 0. The results include those changes, while the structures, the relaxation that follows a capture and the energy of any state that wasn't run there are the first cell's.", "Not every state passed its checks in the larger supercell: at a charge of +3, a carrier that was held in the first cell didn't stay localised there; at a charge of +1, a carrier spread further into the band's own states there. So that cell gives no settled energy at a charge of +3 or +1. Any figure for those charges is only rough, and takes its change from the nearest states that passed, as −0.08 eV at +3 and 0.00 eV at +1. That leaves the list of stable charges, the formation energy in mid-gap and the levels (+4/+2) and (+2/0) unsettled.", "At a charge of +2, it has 3 C at 1.87 Å. At a charge of +4, it has 4 C at 1.83 Å. At a charge of 0, it has 3 C at 1.77 to 1.99 Å and 1 Si at 2.10 Å, and one Si atom has moved 1.1 Å away from it.", "The following capture's numbers are only for information, and aren't settled, since the energy of one of its two charges isn't. At a charge of +3 the defect can capture a hole from the valence-band top, which frees 1.49 eV. The atoms then move, by 0.6 amu^½ Å in mass-weighted distance, and give 0.20 eV to phonons, so the emission peaks at 1.30 eV. Of that relaxation, 0.07 eV is the correction for the cell's size, mostly for the ions' polarisation beyond it. The motion and its forces are only those within the cell. By the forces that set off that motion, the phonons' mean energy is 95 meV, and so the Huang–Rhys factor is 2.1. That makes the band 0.32 eV wide at half its height in the cold, and 0.33 eV at 300 K. The two states' parabolas cross 2.2 eV up, which is the classical barrier to capture without light. Any error in HSE06's gap passes into these energies. This capture is at the level (+4/+3), 1.49 eV above the valence-band top and 1.16 eV below the conduction-band bottom. That isn't among the levels above, since the state at a charge of +3 seems to miss being stable by 0.22 eV (which isn't settled) where it comes nearest. In that state, with one unpaired electron and 41% of the atoms' spin on five Si and one C, it has 4 C at 1.83 Å.", "No run was made at a negative charge, since the search stops where PBEsol shows no level of the defect's own for more electrons, so such a state isn't ruled out.", "These numbers aren't settled, and are only for information. With the Fermi level at the valence-band top, the formation energy came out at 3.77 eV at a charge of +3 and 7.36 eV at +1. In mid-gap the formation energy came out at 7.48 eV.", "The size correction reaches 2.3 eV in the first supercell, so the energy at a charge of +4 is less sure. Each charge's spin was chosen in PBEsol, at a k-point that splits degenerate levels, so a higher one may be the true one. Only its likeliest places were calculated, so a lower one may have been missed. Only the nearest neighbours are listed, so longer bonds may be left out. HSE06 often makes so wide a gap too narrow, by a few tenths of an eV or, in the widest, by over 2 eV, so levels may lie further from one edge or both than is given, and one just inside the true gap may be missed. The edges' error also passes into the formation energies of charged states, and of those with a shallow or localised carrier.", "At some charges this defect may be lower with a carrier that traps itself beside it, since such a trap wasn't sought at every charge. So the values that this is likeliest to change aren't given, and the others are for the structures that were found.", "The remaining notes are on the crystal's structure and ground state.", "One structure of this formula that might lie lower, SiC (a second form in space group R3m, with 98 atoms in its primitive cell), went uncalculated, so the energy above the hull may be too low."]}, "run_times": {"this_property": ["Our DFT code, r²SCAN single point (16 atoms, 128 k-points): 8 s on 4 vCPUs (AMD EPYC).", "Our DFT code, HSE06 single point (16 atoms, 128 k-points): 29 s on 16 vCPUs (AMD EPYC).", "Our DFT code, r²SCAN single point with band energies (16 atoms, 200 k-points, bands at 4 k-points): 8 s on 4 vCPUs (AMD EPYC).", "Our DFT code, r²SCAN DFPT Γ-point phonons, permittivity and Born charges with their ground state (16 atoms, 128 k-points, further k-points of its own for the field's response): 30 s on 16 vCPUs (AMD EPYC).", "pydefect, finite-size charge corrections, 51 runs: 2 to 5 s each on 4 vCPUs, summing to 2.5 min.", "Its runs, timed or not, include those on the perfect crystal, and any on an element, but not those behind its hull of competing phases."]}}